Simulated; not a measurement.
{"formula": "BaPtRuO6", "space_group": "P312", "property": "relaxed structure and formation energy", "method": {"name": "r²SCAN", "program": "our DFT code", "known_error": "On oxides and halides in our tests, it missed measured formation enthalpies by 0.07 eV per atom and volumes by 1% on average. Its competing phases and elements may have used any of our builds. Put on one zero, their energies agreed within 0.13 meV per atom in nine of ten, but about one magnetic run in fifty ended in another state."}, "notes": ["A learned potential took the relaxation's first steps, and DFT finished it. No distortion of lower symmetry was looked for, except any that an order of spins or orbitals brings, so the crystal may be unstable against one.", "The values with spin–orbit coupling rest on a further run, with no atom moved and the spins started along c. All the others leave it out. In our tests on six compounds, our DFT code and VASP differed by 0.01 eV per atom on average in the coupling's effect on the formation energy.", "The hull is built from a list of measured and predicted phases of these elements, in the same method. Most of those were relaxed by a learned potential and then loosely by DFT, which in a few left the potential's cell as it was.", "In our tests the cohesive energies of 22 transition metals missed by 0.4 eV per atom on average, and a compound carries its elements' errors in proportion.", "The states at the Fermi level are averaged over about 0.1 eV.", "The formation energy is relative to bcc Ba, fcc Pt, hcp Ru and O₂ molecules.", "Our list of phases has no other structure of this formula, so none was compared.", "Without a U, r²SCAN can turn an insulating oxide or halide with moments into a metal.", "The magnetic orders were compared without spin–orbit coupling, which is strong on Ru, and can change which is lowest.", "r²SCAN can give a metal moments that are too large, or that the real one lacks, and can choose the wrong order."], "caution": "Some of these results are doubtful; see the notes after them.", "values": {"formation_energy_eV_per_atom": -1.403, "energy_above_hull_meV_per_atom": 30, "cohesive_energy_eV_per_atom": 4.85, "band_gap_eV": 0.0, "states_at_fermi_level_per_eV_per_atom": 0.39, "unenhanced_sommerfeld_coefficient_mJ_per_K2_per_mol_of_atoms": 0.92, "density_g_per_cm3": 6.47, "volume_Å3_per_atom": 15.09, "magnetic_order": "ferromagnetic", "kind_of_order_is_decided_in_this_method": true, "net_moment_μB_per_formula_unit": 2.0, "formation_energy_with_spin_orbit_eV_per_atom": -1.417, "band_gap_with_spin_orbit_eV": 0.0, "states_at_fermi_level_with_spin_orbit_per_eV_per_atom": 0.4, "dimensions_of_bonding": 3, "is_polar": false, "nearest_neighbours_Å": {"Ru–O": 1.93, "Pt–O": 1.98, "Ba–O": 2.67}, "neighbours": {"Ba": "6 O at 2.67 Å [BaO₆ octahedron, angles 81 to 99°]", "Pt": "6 O at 1.98 Å [PtO₆ octahedron, angles 77 to 97°]", "Ru": "6 O at 1.93 Å [RuO₆ octahedron, angles 79 to 97°]", "O": "1 Ru at 1.93 Å, 1 Pt at 1.98 Å (Ru–O–Pt 102°) and 1 Ba at 2.67 Å"}, "shortest_distances_of_other_pairs_Å": {"Pt–Ru": 3.04}, "lowest_mixture_of_other_formulas": [{"formula": "Ba2Pt7O18", "space_group": "P-1", "share_of_atoms": 0.429, "formation_energy_eV_per_atom": -1.025, "structure_is_by_analogy": true}, {"formula": "BaRu2O6", "space_group": "P-31m", "share_of_atoms": 0.393, "formation_energy_eV_per_atom": -1.666, "structure_is_by_analogy": true}, {"formula": "Ba3Ru2O9", "space_group": "R-3c", "share_of_atoms": 0.167, "formation_energy_eV_per_atom": -2.036, "structure_is_from": "Alexandria"}, {"formula": "O2", "space_group": "C2/m", "share_of_atoms": 0.012, "formation_energy_eV_per_atom": -0.028, "structure_is_from": "the Materials Project"}], "energy_above_that_mixture_meV_per_atom": 30}, "structure": {"cell": {"a": 5.267, "c": 5.653}, "sites": [["Ba", "1a", 0, 0, 0], ["Pt", "1d", "1/3", "2/3", 0.5], ["Ru", "1f", "2/3", "1/3", 0.5], ["O", "6l", 0.3861, 0.0072, 0.3111]], "relaxed_in": "r²SCAN", "before_relaxation": {"source": "a calculated one from the Alexandria database", "space_group": "P312", "cell": {"a": 5.355, "c": 5.687}, "sites": [["Ba", "1a", 0, 0, 0], ["Pt", "1d", "1/3", "2/3", 0.5], ["Ru", "1f", "2/3", "1/3", 0.5], ["O", "6l", 0.3869, 0.0072, 0.3101]]}}, "notes_on_the_results": {"notes": ["Through its 6 O, Ba shares corners with 6 Pt and 6 Ru. Through its 6 O, Pt shares edges with 3 Ru, and corners with 6 Ba. Through its 6 O, Ru shares edges with 3 Pt, and corners with 6 Ba.", "The Ru ions lie on a symmetry axis and, by a rough count from the net moment, may have their d level partly filled. Uniform strains that split it led to no clearly lower state, but no run started from a Jahn–Teller distortion that alternates from ion to ion. So r²SCAN could have missed a gap that needs such a distortion, or an order of the orbitals or charges."]}, "run_times": {"relaxation_and_ground_state": ["The learned potential PET-MAD, first guess at the structure, which DFT may not use (9 atoms): 14 s on 4 vCPUs (AMD EPYC).", "Our DFT code, r²SCAN single point, 13 runs: from 8 s (9 atoms, 150 k-points, light settings) to 20 s (9 atoms, 5×5×5 k-mesh, spin-polarised, light settings) on 4 vCPUs (AMD EPYC), summing to 3.2 min.", "Our DFT code, r²SCAN single point, 10 runs (spin-polarised): from 11 s (18 atoms, 90 k-points, light settings) to 4.0 min (36 atoms, 360 k-points) on 16 vCPUs (AMD EPYC), summing to 7.7 min.", "Our DFT code, r²SCAN relaxation, 4 runs (spin-polarised): from 16 s (9 atoms, 7×7×7 k-mesh, 4 steps) to 2.8 min (36 atoms, 72 k-points, 9 steps) on 16 vCPUs (AMD EPYC), summing to 4.1 min.", "Our DFT code, r²SCAN single point with band energies, 3 runs (9 atoms, 1,440 k-points, spin-polarised): from 23 s (bands at 16 k-points) to 35 s (bands at 231 k-points) on 16 vCPUs (AMD EPYC), summing to 86 s.", "Our DFT code, r²SCAN single point with density of states (9 atoms, 180 k-points, 1,440-point k-mesh for the density of states, spin-polarised): 18 s on 16 vCPUs (AMD EPYC).", "Our DFT code, r²SCAN+SOC single point with density of states (9 atoms, 180 k-points, 1,440-point k-mesh for the density of states): 1.7 min on 16 vCPUs (AMD EPYC).", "Together these used 4.3 vCPU-hours."]}}